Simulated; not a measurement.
{"formula": "CdGa4Sb4Se", "space_group": "R3m", "property": "point defect", "of": {"defect": "Li on Cd's site"}, "method": {"name": "r²SCAN+rVV10 supercell at one k-point, searched from several starting structures in PBEsol, corrected for its size, and set against HSE06's band edges", "program": "VASP 6.6.1, with our DFT code for the band edges and the permittivity, and pydefect 0.10.1 for the correction", "known_error": "Twenty-four acceptors' levels were 0.26 eV from measured ones on average, and mostly too deep; formation energies were 0.5 eV off for Schottky and Frenkel pairs, nearly all in halides, and a like calculation of neutral oxygen vacancies was 0.8 eV off."}, "notes": ["Only the nearest neighbours are listed, so longer bonds may be left out.", "The remaining notes are on the crystal's structure and ground state.", "The ground state's two gaps alone don't show whether spin–orbit coupling has inverted the bands.", "With spin–orbit coupling a gap in r²SCAN+rVV10 is usually too narrow, unless the bands are inverted, so it needn't be nearer the real one than the gap without."], "caution": "Some of these results are doubtful; see the notes after them.", "values": {"host_band_gap_eV": 0.8, "stable_charges": [0, -1], "transition_levels": [{"charges": "0/-1", "above_valence_band_eV": 0.03, "below_conduction_band_eV": 0.77, "kind": "shallow acceptor"}], "formation_energy_with_fermi_level_at_valence_band_top_eV": {"0": 0.53, "-1": 0.56}, "formation_energy_with_fermi_level_in_mid_gap_eV": 0.16, "growth_for_these_energies": {"favours_the_defect": "most", "chemical_potentials_from_elements_at_0_K_eV": {"Li": -1.59, "Cd": -0.38}, "in_equilibrium_with": ["the phases into which the crystal would decompose, in its place", "elemental Sb", "solid CdSe from the Materials Project", "solid GaSb from the Materials Project", "solid Li₂Se from the Materials Project", "solid LiGaSe₂ from the Materials Project"]}}, "structure": {"cell": {"a": 4.312, "c": 53.007}, "sites": [["Cd", "3a", 0, 0, 0], ["Ga", "3a", 0, 0, 0.1981], ["Ga", "3a", 0, 0, 0.3986], ["Ga", "3a", 0, 0, 0.5979], ["Ga", "3a", 0, 0, 0.7982], ["Sb", "3a", 0, 0, 0.1481], ["Sb", "3a", 0, 0, 0.5479], ["Sb", "3a", 0, 0, 0.7481], ["Sb", "3a", 0, 0, 0.9478], ["Se", "3a", 0, 0, 0.3526]], "relaxed_in": "r²SCAN+rVV10", "starting_structure": "a calculated one, made by putting other elements into a structure from the Materials Project or the Crystallography Open Database and relaxing it with the learned potential PET-OMat"}, "ground_state": {"method": "r²SCAN+rVV10", "program": "our DFT code", "energy_above_hull_meV_per_atom": 7, "magnetic_order": "none"}, "notes_on_the_results": {"notes": ["Charges from +1 to −1 were calculated, in a supercell of 70 atoms whose images lie 11.4 Å apart. There, at one mean-value k-point, away from Γ, VASP relaxed eight defect structures with PBEsol, and then, with r²SCAN+rVV10, the best at each charge that the defect held. A relaxation stops, often at its first step in the second functional, once it is predicted to gain under 4 meV more in the first or 8 meV in the second, and that gain is counted. One that runs out of steps may have up to 50 meV left. The size correction (after Kumagai and Oba) uses a static permittivity of 13.3, from our DFT code's perturbation theory with r²SCAN. That functional gives this crystal a direct gap of only 0.47 eV, so the permittivity is a rough one, from a coarse k-mesh that avoids the points of high symmetry.", "Aligned by the mean electrostatic potential, HSE06's valence-band top lies 0.13 eV below r²SCAN+rVV10's, and its conduction-band bottom 0.22 eV above r²SCAN+rVV10's, whose gap is 0.44 eV with the supercell's settings. These values leave out spin–orbit coupling, which narrows the ground state's gap by 0.21 eV. Unless it is said below, a deep level stays put while those edges move, so its depth changes by that edge's shift.", "The level (0/−1) is shallow: no deeper state of its hole was found by a search that began in PBEsol, and a hydrogen-like model with a calculated band mass of 0.35 free-electron masses binds it by roughly 0.026 eV.", "At a charge of −1, it has 3 Se at 2.54 Å and 1 Sb at 2.78 Å, where Cd had 3 Se at 2.69 Å and 1 Sb at 2.77 Å.", "These energies put the crystal 7 meV per atom above its competing phases of other formulas, which is within the functional's error, so it is taken as level with them, which narrows the chemical potentials' range or fixes them.", "With the Fermi level less than 0.24 eV below the conduction-band bottom its energy is below zero, so it would form until it had pushed the Fermi level back.", "The remaining notes are on the crystal's structure and ground state.", "In r²SCAN+rVV10, a gap as narrow as this crystal's is often half the real one, or less."]}, "run_times": {"this_property": ["Our DFT code, r²SCAN single point, 2 runs (10 atoms): 5 s (49 k-points) and 10 s (169 k-points) on 4 vCPUs (AMD EPYC 9R45).", "Our DFT code, r²SCAN single point with band energies, 2 runs (10 atoms, 100 k-points): 11 s (bands at 20 k-points) and 19 s (bands at 55 k-points) on 4 vCPUs.", "Our DFT code, HSE06 single point with band energies (10 atoms, 64 k-points, bands at 3 k-points): 2.7 min on 16 vCPUs (AMD EPYC).", "Our DFT code, r²SCAN single point with band energies (10 atoms, 100 k-points, bands at 4 k-points): 11 s on 4 vCPUs (AMD EPYC).", "Our DFT code, r²SCAN DFPT permittivity and Born charges with their ground state (10 atoms, 25 k-points): 5.5 min on 4 vCPUs (AMD EPYC).", "Our DFT code, r²SCAN DFPT Γ-point phonons with their ground state (10 atoms, 25 k-points): 6.0 min on 16 vCPUs (AMD EPYC).", "pydefect, finite-size charge corrections, 7 runs: 3 to 4 s each on 4 vCPUs (AMD EPYC), summing to 22 s.", "Its runs, timed or not, include those on the perfect crystal, and any on an element, but not those behind its hull of competing phases."]}}